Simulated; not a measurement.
{"formula": "CaGa2Te4", "space_group": "I422", "property": "dielectric response", "method": {"name": "r²SCAN perturbation theory for the field, and r²SCAN+rVV10 finite displacements for the vibrations, at 0 K", "program": "dft", "known_error": "In our tests against measurements, in r²SCAN, electronic permittivities of main-group and closed-shell compounds were typically 4% too high (65 crystals), and static ones under 20 were 4% off (85, mostly measured at room temperature)."}, "notes": ["In our tests on crystals that have gaps under 1.5 eV and no Pb or Bi, the electronic permittivity was up to 40% off.", "The indices and the reflectance, at normal incidence, hold well below the gap and above the vibrations, and the polarisability is by Clausius and Mossotti's relation. A single permittivity is a mean over directions, and the single index and the reflectance follow from the mean electronic permittivity. The principal indices are listed lowest first, and the birefringence is their spread.", "Tensors have x along a and y in the plane of a and b, and a Born tensor is that of the atom at its site's listed position, with a row for each direction of the field.", "The listed frequencies are harmonic, at Γ and transverse, with each degenerate set given once. Stability away from Γ wasn't calculated.", "The static permittivity is for a cell that keeps its shape, so it leaves out any part from a piezoelectric strain.", "The values leave out spin–orbit coupling.", "The remaining notes are on the crystal's structure and ground state.", "With spin–orbit coupling a gap in r²SCAN+rVV10 is usually too narrow, so it needn't be nearer the real one than the gap without."], "caution": "Some of these results are doubtful; see the notes after them.", "values": {"static_permittivity": 16.6, "electronic_permittivity": 9.28, "ionic_permittivity": 7.36, "refractive_index": 3.05, "principal_refractive_indices": [2.869, 2.869, 3.372], "birefringence": 0.503, "reflectance_below_the_gap": 0.256, "electronic_polarisability_Å3_per_formula_unit": 37.9, "static_permittivity_tensor": [[14.3, 0, 0], [0, 14.3, 0], [0, 0, 21.4]], "electronic_permittivity_tensor": [[8.23, 0, 0], [0, 8.23, 0], [0, 0, 11.4]], "born_charges_e": [{"site": "Ca", "mean": 2.88, "tensor": [[3.14, 0, 0], [0, 3.14, 0], [0, 0, 2.37]]}, {"site": "Ga", "mean": 2.79, "tensor": [[2.35, 0, 0], [0, 2.32, 0], [0, 0, 3.7]]}, {"site": "Te", "mean": -2.11, "tensor": [[-1.95, -0.19, -0.27], [-0.19, -1.95, 0.27], [-0.5, 0.5, -2.44]]}], "infrared_active_frequencies_cm-1": [53, 69, 80, 83, 122, 178, 185, 206], "permittivity_that_each_adds": [0.61, 0.04, 0.19, 1.44, 3.0, 0.04, 1.28, 0.76], "other_optical_frequencies_cm-1": [75, 109, 115, 142, 238], "highest_polar_longitudinal_frequency_cm-1": 224}, "structure": {"cell": {"a": 8.061, "c": 6.657}, "sites": [["Ca", "2a", 0, 0, 0], ["Ga", "4c", 0, 0.5, 0], ["Te", "8j", 0.179, 0.679, 0.25]], "relaxed_in": "r²SCAN+rVV10", "starting_structure": "a calculated one from the Alexandria database"}, "ground_state": {"method": "r²SCAN+rVV10", "program": "dft", "energy_above_hull_meV_per_atom": 40, "magnetic_order": "none"}, "notes_on_the_results": {"notes": ["The least direct gap is only 0.68 eV in r²SCAN+rVV10, whose gaps are usually too narrow, so the electronic permittivity and the figures that grow with it may be too large. In our tests r²SCAN's ε∞ was 7% above measurement in GaAs, but 29% in Cu₂O, whose band edge has d states.", "Of the 7.36 that the ions add to the mean permittivity, 3.00 comes from the vibration at 122 cm⁻¹ (kinetic energy 73% Ca and 24% Te), 1.44 from that at 83 cm⁻¹ (52% Ca and 47% Te) and 1.28 from that at 185 cm⁻¹ (78% Ga and 22% Te). The lowest vibration that adds 0.1 or more is at 53 cm⁻¹ (57% Te and 42% Ca), and adds 0.61. The polar vibrations' mean frequency, weighted by what each adds and taken over inverse squares, is 101 cm⁻¹.", "The lowest optical vibration's kinetic energy is 57% Te and 42% Ca, and the highest one's 74% Ga and 26% Te.", "The remaining notes are on the crystal's structure and ground state.", "Another structure of this formula, one built by analogy with a form of SrGa₂Te₄, in space group Cccm, lies 18 meV per atom below the crystal.", "In r²SCAN+rVV10, a gap as narrow as this crystal's is often half the real one, or less."]}, "run_times": {"this_property": ["r²SCAN+rVV10 finite-difference Γ-point phonons with their ground state (7 atoms, 192 k-points): 82 s on 16 vCPUs (Intel Xeon).", "r²SCAN DFPT permittivity and Born charges with their ground state (7 atoms, 192 k-points, 8×8×8 k-mesh for the density and further k-points of its own for the field's response): 42 s on 16 vCPUs (AMD EPYC).", "Together these used 33 vCPU-minutes."]}}